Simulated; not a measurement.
{"formula": "Ti5In2Si2", "space_group": "Cmce", "property": "optical response and colour of a metal", "method": {"name": "r²SCAN", "program": "dft", "known_error": "In our tests on 21 metals, its reflectance near 633 nm missed the measured one by 4 percentage points in the median, but by 19 to 28 in copper, TiN and AuAl₂, and in an earlier test by 38 in VN."}, "notes": ["The spectrum is that of independent particles, without local fields or spin–orbit coupling. The free electrons' damping isn't calculated, but taken as 0.1 eV. The transitions between bands are smeared by 0.1 eV, and their lifetimes, which would smooth peaks and dips, are left out.", "A reflectance is a flat surface's at normal incidence, and the colour is that of its mirror reflection in daylight. They and ε are means over polarisations. The film is free-standing and has that mean ε, and the sunlight is AM1.5G. The sphere is far smaller than the wavelength, and a value for a range is a mean over photon energy.", "The lowest plasmon is taken as the first energy at which ε₁ rises through zero with an ε₂ under 2, or under 5 if that zero is sharp. The strongest peak of energy loss can lie far higher. Over 8 eV ε₁ often grazes zero, so the plasmon can be many eV wide, and another zero could have counted. Its energy hasn't been tested against measurement."], "structure": {"cell": {"a": 13.874, "b": 6.772, "c": 6.698}, "sites": [["Ti", "4a", 0, 0, 0], ["Ti", "16g", 0.1158, 0.1779, 0.323], ["In", "8d", 0.2215, 0, 0], ["Si", "8f", 0, 0.1245, 0.6253]], "relaxed_in": "r²SCAN", "starting_structure": "a calculated one from the Alexandria database"}, "values": {"unscreened_plasma_energy_of_free_electrons_eV": 2.13, "least_unscreened_plasma_energy_over_polarisations_eV": 1.42, "polarisation_of_plasmon_and_onset": "along c", "lowest_plasmon_eV": 16.25, "interband_onset_eV": null, "reflectance_percent": {"450 nm": 48, "550 nm": 51, "633 nm": 52, "650 nm": 52}, "permittivity_at_633_nm": {"ε1": 2.0, "ε2": 19}, "interband_ε2": {"0.5 eV": 62, "0.75 eV": 43, "1 eV": 31, "1.25 eV": 25, "1.5 eV": 24, "2 eV": 19, "3 eV": 12, "5 eV": 11}, "colour_CIELAB": {"L*": 77, "a*": -2, "b*": 2, "C*": 3}, "sunlight_absorbed_by_an_opaque_piece_percent": 46, "daylight_through_a_10_nm_film_percent": 24, "width_of_hyperbolic_range_eV": 0.0, "absorption_of_a_small_sphere_in_water_um2_per_um3": {"400 to 700 nm": 16, "700 to 1350 nm": 5.2}, "mean_interband_ε2_from_800_to_2500_nm": 35}, "ground_state": {"method": "r²SCAN", "program": "dft", "energy_above_hull_meV_per_atom": 96, "magnetic_order": "none"}, "notes_on_the_results": {"notes": ["The free electrons' plasma energy is 2.13 eV (1.4 along a, 2.3 along b and 2.5 along c). The plasmon is given for light polarised along c, where the crystal conducts best. That polarisation's ε₁ first rises through zero at 0.86 eV, but with an ε₂ of 34 that is too damped to count as a plasmon. The lowest zero that is sharp, or has little loss, is the plasmon at 16.25 eV.", "Up to 8 eV, the mean ε₂ of the transitions between bands has a local peak of 12 at 5.1 eV. For light polarised along c, the ε₂ of the transitions between bands is already over 1 at 0.3 eV, the lowest energy that is looked at, so no onset is given. A clear window, in which it stays under 1 just above the plasmon, is looked for only where the plasmon lies under 5 eV.", "At 633 nm, depending on the polarisation, it reflects 52% along a, 50% along b and 52% along c, a contrast of 2 points.", "The absorption of a small sphere of it in water has no strong, clear peak between 0.5 and 5 eV, but rises to 40 μm² per μm³ by 5 eV. The sphere's plasmon needs ε₁ near −3.5 and a small ε₂.", "From 0.3 eV, the lowest energy that is looked at, to 1.12 eV, ε₁ is negative for one polarisation and positive for another, and that is the widest of several such stretches. But to count as hyperbolic it has to be larger in size than ε₂ in both, and no such range is 0.05 eV wide. Within that stretch it comes nearest at 0.30 eV, where ε is 18 + 68i along a, −20 + 121i along b and −22 + 111i along c."]}, "run_times": {"this_property": ["r²SCAN single point with independent-particle optics (18 atoms, 200 k-points, 100-point k-mesh for the optics, 239 bands, k·p interpolation between the k-points): 43 s on 16 vCPUs (AMD EPYC)."]}}